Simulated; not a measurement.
{"formula": "Pd2CuGa", "space_group": "P4/mmm", "property": "plasma frequency and Fermi velocity", "method": {"name": "r²SCAN", "program": "The DFT code and BoltzTraP2 26.3.1", "known_error": "In our tests on 28 metals, its plasma frequencies missed the measured ones by 13% in the median and were mostly too high, most of all in the magnets Fe and FeSn, at 1.7 and 2.6 times the measured."}, "notes": ["BoltzTraP2 interpolated the bands from 2106 irreducible k-points. The sums over the Fermi surface are at 300 K, without spin–orbit coupling. The plasma frequency is Drude's, unscreened. All electrons are taken to have one mean free path λ, which isn't calculated. Correlations that make electrons heavier are left out."], "caution": "The crystal's structure or ground state is in some doubt; see the notes after the results.", "structure": {"cell": {"a": 3.98, "c": 3.472}, "sites": [["Pd", "2e", 0, 0.5, 0.5], ["Cu", "1a", 0, 0, 0], ["Ga", "1c", 0.5, 0.5, 0]], "relaxed_in": "r²SCAN", "starting_structure": "a calculated one from the Alexandria database"}, "values": {"plasma_frequency_eV": 4.51, "rms_fermi_velocity_1e5_m_per_s": 7.33, "resistivity_times_mean_free_path_1e-16_ohm_m2": 19.4, "lowest_plasma_frequency_eV": 3.88, "highest_plasma_frequency_eV": 5.56, "resistivity_times_mean_free_path_along_best_axis_1e-16_ohm_m2": 13.6, "resistivity_times_mean_free_path_along_worst_axis_1e-16_ohm_m2": 24.6}, "ground_state": {"method": "r²SCAN", "program": "dft", "energy_above_hull_meV_per_atom": 17, "magnetic_order": "none"}, "notes_on_the_results": {"notes": ["The plasma frequency is 3.88 eV in the ab plane and 5.56 along c, with a root mean square of 4.51. On their own k-mesh, these sums have 0.20 states per eV and atom at the Fermi level.", "The resistivity times λ is 24.6 × 10⁻¹⁶ Ω m² in the ab plane and 13.6 along c, with a harmonic mean of 19.4.", "The remaining notes are on the crystal's structure and ground state.", "The crystal lies 17 meV per atom above another structure of this formula, one from OQMD in space group I4/mmm."]}, "run_times": {"this_property": ["r²SCAN single point with band energies, 6 runs (4 atoms, 768 k-points): from 6 s (bands at 135 k-points) to 19 s (bands at 810 k-points) on 4 vCPUs (AMD EPYC), summing to 67 s.", "r²SCAN single point with band energies, 2 runs (4 atoms, 768 k-points, bands at 1,053 k-points): 6 to 8 s each on 16 vCPUs (AMD EPYC).", "BoltzTraP2, band interpolation and Boltzmann transport, 4 runs (4 atoms, 3 bands): from 7 s (135 irreducible k-points) to 36 s (2,106 irreducible k-points) on 4 vCPUs (AMD EPYC), summing to 61 s.", "Together these used 12 vCPU-minutes."]}}